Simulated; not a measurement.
{"title": "CH₃* + H* → CH₄(g), at two bonded surface atoms (Ga–CH₃ and As–H) on GaAs(111)A-2×2", "sort": "recombinative desorption", "process": "epitaxy on GaAs from the vapour, or its doping, pretreatment or contamination", "equation": "CH₃* + H* → CH₄(g)", "surface": "GaAs(111)A-2×2: one Ga vacancy in each 2×2 unit. It is clean but for the reacting site. The site is two bonded surface atoms (Ga and As), of which the first bears CH₃ and the second H. In the equation, * marks a group on the surface.", "series": [{"series": "recombinative desorption, as the reaction changes (crystal: GaAs; face: (111)A-2×2; cover of the other sites: none; site: two bonded surface atoms)", "what_changes": "the reaction", "here": "CH₃* + H* → CH₄(g), at two bonded surface atoms (Ga–CH₃ and As–H)"}, {"series": "recombinative desorption, as the face changes (reaction: CH₃* + H* → CH₄(g); crystal: GaAs; cover of the other sites: none)", "what_changes": "the face", "here": "(111)A-2×2, at two bonded surface atoms (Ga–CH₃ and As–H)"}, {"series": "recombinative desorption, as the crystal changes (reaction: CH₃* + H* → CH₄(g); face: (111)A-2×2; cover of the other sites: none; site: two bonded surface atoms)", "what_changes": "the crystal", "here": "GaAs, at two bonded surface atoms (Ga–CH₃ and As–H)"}], "method": {"slab": "The slab has 8 atomic layers, and was built at the bulk's r²SCAN+rVV10 lattice constants. Its lowest two layers are held, as is the underside's ending of H on three dangling bonds in four. The top's reconstruction and cover were chosen, and weren't tested against others. For this record DFT relaxed all but the 33 held atoms of the slab's 107 (Ga₄₅As₄₈CH₁₃), in a periodic cell of 13.83 by 13.83 Å at 60° (1.66 nm²) that is 27.5 Å high.", "dft": "Plane-wave PAW DFT in our DFT code, with a cutoff of 510 eV (around which the plane waves fade out), a 2×2 mesh of k-points shifted from Γ by 0.5 and 0.5 of a step, Gaussian smearing of 0.02 eV and a dipole correction. Each gas is one molecule in a box, at the same cutoff. Structures were converged on r²SCAN+rVV10's own forces, to 0.03 eV/Å unless a doubt says otherwise, by our optimiser, in which a learned potential only chooses the next point. Each energy is then a single point with a search for lower electronic states, magnetic ones included. The values in HSE06-D3(BJ), rev-vdW-DF2, RPBE and ωB97M-V are such single points on r²SCAN+rVV10's structures, and not those methods' own minima or saddles. RPBE has no dispersion term, so can put a state that dispersion binds, as it does a large adsorbed molecule, far too high.", "search": "Paths were searched with the potential PET-MAD (PET-MAD-S 1.6, learned from r²SCAN without spin), with D3(BJ) added. From 1 choice of reacting atoms it relaxed 95 poses with the bonds half made, tried to climb from 1 of them to saddles, and drove the bonds from 10 other starts, and found 8 paths, repeats included. One of the lowest paths was then tried in DFT. Each saddle has a negative curvature in DFT, and was followed down on both sides. A lower path, or another reaction altogether, may exist.", "zero_point_terms": "They are harmonic, from the vibrations of 11 atoms at and around the reacting bonds, with all the others held. Each is for r²SCAN+rVV10's own states, and needn't suit a method whose value is between others.", "warnings": "The optimiser's points go through the program's interface for dynamics, which can warn of a trajectory's energy whenever the search jumps to an unrelated structure. A real change of electronic state at a given structure shows against its single point, and is then listed as a doubt."}, "known_errors": ["This sort of step missed our check against measurements. Against 6 measured barriers to the desorption of H₂ from Si, Ge and diamond, and of HCl and HBr from Ge, with zero-point terms added and the lowest of our mechanisms for each, r²SCAN+rVV10 was off by 0.33 eV on average (15% of their mean size), and too high in 4. On the same structures the error was 0.34 eV (15%) in HSE06-D3(BJ), 0.43 eV (19%) in rev-vdW-DF2, 0.49 eV (21%) in RPBE. Of 8 differences over 0.3 eV between those cases, r²SCAN+rVV10 had the right sign in 8, and was off by 0.63 eV (39%) on average. Most of the references rest on desorption peaks with an assumed prefactor, and are uncertain by about 15%. The largest misses, on diamond, are each for one mechanism. ", "In 94 random steps of this kind, a second search with two to four times the tries found a path more than 0.1 eV lower, or one with no barrier, in 6, where barriers averaged 1.0 eV. Six slower ones hadn't ended, and neither search can find a mechanism that wasn't among its routes.", "On our structures, mostly of non-metals, VASP's single points repeated 133 of r²SCAN+rVV10's barriers to 0.008 eV on average (1% of their mean size), and 159 reaction energies to 0.012 eV (1%). A finer k-mesh moved such values by under 0.01 eV on average (under 1%), and by 0.17 eV at most.", "Energies are electronic ones, extrapolated to no smearing, with no zero-point, thermal or entropy terms and no spin–orbit coupling. They hold for this slab and coverage, and the slab's size wasn't varied for this case."], "doubts": ["Some of these results are doubtful; see the notes after them."], "reacting_bonds": {"site_and_mechanism": "the two groups join and leave", "bonds_to_form": ["C104–H103"], "bonds_to_break": ["Ga4–C104", "As13–H103"]}, "outcome": "One saddle was found on the path.", "values": [{"quantity": "barrier", "definition": "The energy of the saddle less that of the surface before the step. The path itself starts 0.44 eV above the latter, and no barrier between those two was calculated.", "eV": {"r²SCAN+rVV10": 1.5, "HSE06-D3(BJ)": 1.56, "rev-vdW-DF2": 1.36, "RPBE": 1.44, "ωB97M-V": 1.76}, "agreement": "The slab's 4 methods with dispersion span 0.40 eV, or 27% of r²SCAN+rVV10's value.", "zero_point_term_to_add_eV": {"r²SCAN+rVV10": -0.07}}, {"quantity": "reverse barrier", "definition": "The energy of the saddle less that of the path's end.", "eV": {"r²SCAN+rVV10": 2.06, "HSE06-D3(BJ)": 2.14, "rev-vdW-DF2": 2.1, "RPBE": 2.28, "ωB97M-V": 2.33}, "agreement": "The slab's 4 methods with dispersion span 0.27 eV, or 13% of r²SCAN+rVV10's value.", "zero_point_term_to_add_eV": {"r²SCAN+rVV10": -0.14}}, {"quantity": "reaction energy", "definition": "The energy of the products apart less that of the surface before the step. It's negative where the step releases energy. The surface after is the lowest of 2 relaxed forms.", "eV": {"r²SCAN+rVV10": -0.43, "HSE06-D3(BJ)": -0.41, "rev-vdW-DF2": -0.63, "RPBE": -0.92, "ωB97M-V": -0.42}, "agreement": "The slab's 4 methods with dispersion agree on the sign, and span 0.22 eV, or 51% of r²SCAN+rVV10's value. RPBE, without dispersion, has the same sign as r²SCAN+rVV10.", "zero_point_term_to_add_eV": {"r²SCAN+rVV10": 0.04}}, {"quantity": "reaction energy before anything leaves", "definition": "The energy of the path's end less that of the surface before the step.", "eV": {"r²SCAN+rVV10": -0.57, "HSE06-D3(BJ)": -0.58, "rev-vdW-DF2": -0.74, "RPBE": -0.84, "ωB97M-V": -0.57}, "agreement": "The slab's 4 methods with dispersion agree on the sign, and span 0.17 eV, or 30% of r²SCAN+rVV10's value. RPBE, without dispersion, has the same sign as r²SCAN+rVV10.", "zero_point_term_to_add_eV": {"r²SCAN+rVV10": 0.07}}, {"quantity": "desorption energy of what leaves", "definition": "The energy of the products apart less that of the path's end. It includes the surface's relaxation afterwards, and no barrier to it was searched for.", "eV": {"r²SCAN+rVV10": 0.13, "HSE06-D3(BJ)": 0.17, "rev-vdW-DF2": 0.11, "RPBE": -0.07, "ωB97M-V": 0.16}, "agreement": "The slab's 4 methods with dispersion agree on the sign, and span 0.06 eV, or 46% of r²SCAN+rVV10's value. RPBE, without dispersion, has the opposite sign to r²SCAN+rVV10.", "zero_point_term_to_add_eV": {"r²SCAN+rVV10": -0.03}}], "rate_constants": {"about": "log₁₀ of rates in s⁻¹ over one saddle at one site, by harmonic transition-state theory. Each takes its method's energies, and r²SCAN+rVV10's quantum vibrations of the atoms that the zero-point terms cover, with those under 50 cm⁻¹ raised to that. The spread is that of the methods with dispersion. It isn't the whole error, since tunnelling, other paths, anharmonic motion and the other atoms' entropy are left out. None is given where a barrier is too low for the theory, or from a molecule that the method binds by under 3kT. They haven't been checked against measurements, and aren't rates of growth or etching.", "tables": [{"of": "From the surface before the step over the saddle.", "rates": [{"celsius": 400, "log10_per_second": {"r²SCAN+rVV10": 2.3, "HSE06-D3(BJ)": 1.8, "rev-vdW-DF2": 3.3, "RPBE": 2.7, "ωB97M-V": 0.3}, "spread_in_decades": 3.0}, {"celsius": 550, "log10_per_second": {"r²SCAN+rVV10": 4.3, "HSE06-D3(BJ)": 3.9, "rev-vdW-DF2": 5.1, "RPBE": 4.6, "ωB97M-V": 2.6}, "spread_in_decades": 2.5}, {"celsius": 700, "log10_per_second": {"r²SCAN+rVV10": 5.6, "HSE06-D3(BJ)": 5.3, "rev-vdW-DF2": 6.4, "RPBE": 5.9, "ωB97M-V": 4.3}, "spread_in_decades": 2.1}]}]}, "states": {"about": "All of these are r²SCAN+rVV10's, unless a key names another method. An atom's number is its place in the cell, and a bonded neighbour is any atom within about 1.3 times the sum of the covalent radii, which at a saddle can be a mere contact. Energies count from the surface before the step, with any arriving gas far away. An imaginary wavenumber is from DFT's curvature along a direction that the optimiser's model gave, so its size is a lower limit. Stiff vibrations are the harmonic ones above 1300 cm⁻¹, of the atoms around the reacting bonds alone. A slab's gap and edges are those of the whole thin slab at its k-points, surface states and underside included, so they aren't the material's own. Those points omit Γ, so they can overstate even the slab's gap, and serve only to compare states. Where a molecule has no bound empty level, its LUMO is a state of its box. The dipole is the whole cell's, and is positive where its positive end is on top.", "in_order": [{"state": "the surface before the step", "is": "a minimum", "energy_eV": 0.0, "lengths_Å": {"C104–H103": 3.99, "Ga4–C104": 1.97, "As13–H103": 1.51}, "stiff_vibrations_per_cm": [1448, 1449, 2144, 3021, 3108, 3112], "bonded_neighbours_Å": {"Ga4": "C104 1.97, As17 2.45, As13 2.50, As14 2.51", "As13": "H103 1.51, Ga3 2.40, Ga25 2.46, Ga4 2.50", "H103": "As13 1.51", "C104": "H106 1.09, H105 1.09, H107 1.09, Ga4 1.97"}, "bader_charges_e": {"Ga4": 0.94, "As13": -0.33, "H103": -0.17, "C104": -0.38}, "gap_eV": {"r²SCAN+rVV10": 1.32, "HSE06-D3(BJ)": 1.69}, "band_edges_from_the_vacuum_eV": {"r²SCAN+rVV10": {"highest_filled": -4.56, "lowest_empty": -3.23}, "HSE06-D3(BJ)": {"highest_filled": -4.69, "lowest_empty": -3.0}}, "dipole_e_Å": 0.02}, {"state": "the path's start", "is": "a minimum", "energy_eV": 0.44, "lengths_Å": {"C104–H103": 3.13, "Ga4–C104": 1.96, "As13–H103": 1.6}, "other_bonds_since_the_reactants": "Ga4–H103 formed, and Ga4–As13 parted"}, {"state": "the saddle", "is": "a saddle", "energy_eV": 1.5, "lengths_Å": {"C104–H103": 1.63, "Ga4–C104": 2.14, "As13–H103": 1.78}, "angles_deg": {"Ga4–C104–H103": 52, "As13–H103–C104": 179}, "imaginary_wavenumber_per_cm": 1010, "stiff_vibrations_per_cm": [1415, 1442, 1450, 3005, 3090, 3127], "bonded_neighbours_Å": {"Ga4": "H103 1.72, C104 2.14, As17 2.40, As14 2.46, As13 2.69", "As13": "H103 1.78, Ga3 2.39, Ga25 2.50, Ga4 2.69", "H103": "Ga4 1.72, As13 1.78", "C104": "H107 1.09, H106 1.09, H105 1.10, Ga4 2.14"}, "bader_charges_e": {"Ga4": 0.83, "As13": -0.5, "H103": 0.0, "C104": -0.37}, "gap_eV": {"r²SCAN+rVV10": 1.36, "HSE06-D3(BJ)": 1.72}, "dipole_e_Å": 0.11}, {"state": "the path's end", "is": "a minimum", "energy_eV": -0.57, "lengths_Å": {"C104–H103": 1.09, "Ga4–C104": 3.44, "As13–H103": 3.39}, "bonded_neighbours_Å": {"Ga4": "As17 2.40, As13 2.40, As14 2.49", "As13": "Ga3 2.40, Ga4 2.40, Ga25 2.50", "H103": "C104 1.09", "C104": "H107 1.09, H106 1.09, H105 1.09, H103 1.09"}, "bader_charges_e": {"Ga4": 0.65, "As13": -0.57, "H103": -0.01, "C104": 0.0}, "gap_eV": {"r²SCAN+rVV10": 1.34, "HSE06-D3(BJ)": 1.69}, "dipole_e_Å": 0.09}, {"state": "the surface after the step", "is": "a minimum", "bonded_neighbours_Å": {"Ga4": "As13 2.40, As17 2.40, As14 2.49", "As13": "Ga4 2.40, Ga3 2.40, Ga25 2.50"}, "bader_charges_e": {"Ga4": 0.63, "As13": -0.56}, "gap_eV": {"r²SCAN+rVV10": 1.33, "HSE06-D3(BJ)": 1.68}, "band_edges_from_the_vacuum_eV": {"r²SCAN+rVV10": {"highest_filled": -4.57, "lowest_empty": -3.23}, "HSE06-D3(BJ)": {"highest_filled": -4.68, "lowest_empty": -2.99}}, "dipole_e_Å": 0.04}, {"state": "the leaving gas", "is": "a molecule of CH₄", "lengths_Å": {"C104–H103": 1.09}, "bonded_neighbours_Å": {"H103": "C104 1.09", "C104": "H105 1.09, H106 1.09, H103 1.09, H107 1.09"}, "bader_charges_e": {"H103": -0.01, "C104": 0.02}, "homo_lumo_gap_eV": {"r²SCAN+rVV10": 9.74, "HSE06-D3(BJ)": 10.18}}]}, "structures": {"about": "Positions in Å of the reacting groups and the atoms that hold them, with the vacuum along +z. The slab is periodic in its plane, so two bonded atoms may be printed a cell apart. The minima and saddles are r²SCAN+rVV10's.", "the path's start": "Ga3 12.65 2.08 17.43; Ga4 9.11 4.41 18.23; As13 10.27 1.78 17.36; As14 6.86 4.03 17.28; As17 10.24 6.38 17.39; Ga25 10.38 1.94 14.87; H103 10.25 3.37 17.21; C104 9.23 3.90 20.12; H105 8.72 4.65 20.73; H106 8.76 2.93 20.29; H107 10.27 3.85 20.44", "the saddle": "Ga3 12.63 2.12 17.44; Ga4 9.27 4.12 17.78; As13 10.28 1.65 17.37; As14 6.87 3.97 17.26; As17 10.26 6.26 17.39; Ga25 10.34 2.02 14.90; H103 9.78 2.74 18.68; C104 9.32 3.73 19.89; H105 8.79 4.65 20.16; H106 8.76 2.89 20.30; H107 10.32 3.77 20.33", "the path's end": "Ga3 12.59 2.15 17.44; Ga4 9.40 3.99 17.45; As13 10.23 1.74 17.41; As14 6.91 3.99 17.29; As17 10.23 6.24 17.41; Ga25 10.36 1.97 14.92; H103 9.27 3.35 20.23; C104 9.01 4.20 20.86; H105 8.60 5.01 20.25; H106 8.26 3.89 21.58; H107 9.90 4.56 21.37"}, "notes_on_the_results": {"doubts": ["The path's start lies 0.44 eV above the surface before the step. No path up to it was converged, so a higher saddle may lie there."]}, "run_times": ["relaxations with the learned potential PET-MAD and D3(BJ) (107 atoms): 23 s on 8 vCPUs (AMD EPYC).", "search for the step's paths with the learned potential PET-MAD and D3(BJ) (107 atoms): 2,551 s on 16 vCPUs (AMD EPYC).", "r²SCAN+rVV10 relaxation in our DFT code, with the learned potential PET-MAD choosing the steps, 3 runs (102 to 107 atoms): 146 to 274 s each on 16 vCPUs (AMD EPYC, Intel Xeon).", "r²SCAN+rVV10 single point in our DFT code, with a search for lower electronic states, 7 runs (102 to 107 atoms): 273 to 1,209 s each on 16 vCPUs (AMD EPYC, Intel Xeon).", "r²SCAN+rVV10 search for saddles and their ends in our DFT code, with the learned potential PET-MAD choosing the steps (107 atoms): 1,462 s on 16 vCPUs (AMD EPYC).", "r²SCAN+rVV10 relaxation of a molecule in our DFT code, with the learned potential PET-MAD choosing the steps (5 atoms): 39 s on 8 vCPUs (Intel Xeon).", "r²SCAN+rVV10 single point of a molecule in our DFT code, with a search for lower electronic states (5 atoms): 40 s on 8 vCPUs (Intel Xeon).", "rev-vdW-DF2 single point of a molecule in our DFT code, with a search for lower electronic states (5 atoms): 20 s on 8 vCPUs (Intel Xeon).", "RPBE single point of a molecule in our DFT code, with a search for lower electronic states (5 atoms): 26 s on 8 vCPUs (Intel Xeon).", "HSE06-D3(BJ) single point of a molecule in our DFT code, with a search for lower electronic states (5 atoms): 46 s on 8 vCPUs (Intel Xeon).", "ωB97M-V single point of a molecule in our DFT code, with a search for lower electronic states (5 atoms): 55 s on 8 vCPUs (Intel Xeon).", "rev-vdW-DF2 single point in our DFT code, with a search for lower electronic states (107 atoms): 221 s on 16 vCPUs (Intel Xeon).", "RPBE single point in our DFT code, with a search for lower electronic states (107 atoms): 296 s on 16 vCPUs (Intel Xeon).", "HSE06-D3(BJ) single point in our DFT code, with a search for lower electronic states (107 atoms): 850 s on 32 vCPUs (Intel Xeon).", "ωB97M-V single point in our DFT code, with a search for lower electronic states (107 atoms): 11,695 s on 32 vCPUs (Intel Xeon).", "rev-vdW-DF2 single points on 3 structures in our DFT code, with a search for lower electronic states (107 atoms): 721 s on 16 vCPUs (AMD EPYC).", "RPBE single points on 3 structures in our DFT code, with a search for lower electronic states (107 atoms): 442 s on 16 vCPUs (AMD EPYC).", "HSE06-D3(BJ) single points on 3 structures in our DFT code, with a search for lower electronic states (107 atoms): 127 s on one H100.", "ωB97M-V single points on 3 structures in our DFT code, with a search for lower electronic states (107 atoms): 319 s on one H100.", "r²SCAN+rVV10 force constants by finite differences in our DFT code, 4 runs (102 to 107 atoms): 1,776 to 5,973 s each on 16 vCPUs (AMD EPYC, Intel Xeon).", "r²SCAN+rVV10 force constants by finite differences in our DFT code (5 atoms): 98 s on 8 vCPUs (Intel Xeon)."]}